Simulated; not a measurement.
{"formula": "Ni2RhCu", "space_group": "P4/mmm", "property": "Bader charges", "method": {"name": "r²SCAN, with Bader's analysis of the density", "program": "our DFT code", "known_error": "In our tests on over 100 crystals, our DFT code's and VASP's mean charges of an element differed by 0.01 e in the median, and by about 0.3 e at most, in perchlorates, where our DFT code's match a calculation with all the electrons."}, "notes": ["A Bader charge is not an oxidation state: in a salt it's usually smaller, and in an alloy it also counts how the atoms share the space.", "Our own script averages the atoms' charges, and gives any maximum of the density on a bond between two like atoms of a non-metal or metalloid to those atoms.", "Electrons between the atoms, as in an electride, count as an atom's unless the density has a maximum there.", "The remaining notes are on the crystal's structure and ground state.", "r²SCAN can give a metal moments that are too large, or that the real one lacks, and can choose the wrong order."], "caution": "The crystal's structure or ground state is in some doubt; see the notes after the results.", "structure": {"cell": {"a": 2.599, "c": 6.926}, "sites": [["Ni", "2g", 0, 0, 0.2579], ["Rh", "1c", 0.5, 0.5, 0], ["Cu", "1d", 0.5, 0.5, 0.5]], "relaxed_in": "r²SCAN", "starting_structure": "a calculated one from the Alexandria database"}, "values": {"mean_charges_e": {"Ni": 0.08, "Rh": -0.16, "Cu": 0.01}, "mean_basin_volumes_Å3": {"Ni": 10.8, "Rh": 14.0, "Cu": 11.2}}, "ground_state": {"method": "r²SCAN", "program": "our DFT code", "energy_above_hull_meV_per_atom": 41, "magnetic_order": "ferromagnetic", "kind_of_order_is_decided_in_this_method": false}, "notes_on_the_results": {"notes": ["The remaining notes are on the crystal's structure and ground state.", "The magnetic order is undecided, since the lowest states are too close to rank with confidence.", "The ground state leaves out spin–orbit coupling, which is strong on Rh, and can change or remove the moments, and with them the order and any gap."]}, "run_times": {"this_property": ["Our DFT code, r²SCAN single point with Bader charges (4 atoms, 4,704 k-points, spin-polarised): 77 s on 4 vCPUs (Intel Xeon)."]}}